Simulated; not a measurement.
{"formula": "MnAsO4", "space_group": "P2_1/c", "property": "relaxed structure and formation energy", "method": {"name": "r²SCAN+U (U = 1.7 eV on Mn)", "program": "dft", "known_error": "On oxides and halides with a U in our tests, it missed measured formation enthalpies by 0.03 eV per atom and volumes by 1% on average. Its competing phases and elements may have used any of our builds. Put on one zero, their energies agreed within 0.13 meV per atom in nine of ten, but about one magnetic run in fifty ended in another state."}, "notes": ["A learned potential took the relaxation's first steps, and DFT finished it. No distortion of lower symmetry was looked for, except any that an order of spins or orbitals brings, so the crystal may be unstable against one.", "The hull is built from a list of measured and predicted phases of these elements, in the same method. Most of those were relaxed by a learned potential and then loosely by DFT, which in a few left the potential's cell as it was.", "The energies of the metals with a U, and of O₂, F₂ and Cl₂, each have a shift that is fitted to measured formation enthalpies.", "A label such as Mn1 counts that element's sites, in the structure's order.", "The formation energy is relative to Mn's fitted energy, black As (not its usual form) and O₂'s fitted energy.", "In our tests on oxides, the gap in r²SCAN with a U missed measured ones by 0.5 eV on average, and was about as often too wide as too narrow.", "r²SCAN+U can choose the wrong magnetic order, or give one to a crystal that really has none."], "caution": "Some of these results are doubtful; see the notes after them.", "structure": {"cell": {"a": 4.806, "b": 8.964, "c": 7.993, "beta": 122.96}, "sites": [["Mn", "2a", 0, 0, 0], ["Mn", "2d", 0.5, 0, 0.5], ["As", "4e", 0.1825, 0.18, 0.7186], ["O", "4e", 0.1438, 0.1303, 0.2273], ["O", "4e", 0.1734, 0.6238, 0.9871], ["O", "4e", 0.2458, 0.1225, 0.9367], ["O", "4e", 0.4871, 0.6209, 0.7858]], "relaxed_in": "r²SCAN+U (U = 1.7 eV on Mn)", "before_relaxation": {"source": "a measured one from the Crystallography Open Database", "space_group": "P2_1/c", "cell": {"a": 4.791, "b": 8.93, "c": 7.96, "beta": 123.1}, "sites": [["Mn", "2a", 0, 0, 0], ["Mn", "2d", 0.5, 0, 0.5], ["As", "4e", 0.1832, 0.1805, 0.7199], ["O", "4e", 0.1525, 0.1274, 0.2318], ["O", "4e", 0.1634, 0.6248, 0.9764], ["O", "4e", 0.2432, 0.122, 0.9277], ["O", "4e", 0.4802, 0.6162, 0.7811]]}}, "values": {"formation_energy_eV_per_atom": -1.692, "energy_above_hull_meV_per_atom": 0, "band_gap_eV": 1.38, "gap_is_direct": false, "least_direct_gap_eV": 1.46, "density_g_per_cm3": 4.46, "volume_Å3_per_atom": 12.04, "magnetic_order": "ferromagnetic", "kind_of_order_is_decided_in_this_method": true, "net_moment_μB_per_formula_unit": 4.0, "dimensions_of_bonding": 3, "is_polar": false, "nearest_neighbours_Å": {"As–O": 1.68, "Mn–O": 1.87}, "neighbours": {"Mn1": "6 O (2 at 1.87, 2 at 1.94 and 2 at 2.46 Å)", "Mn2": "6 O (2 at 1.88, 2 at 2.00 and 2 at 2.23 Å) [MnO₆ octahedron, uneven bonds, angles 78 to 102°]", "As": "4 O (2 at 1.68, 1 at 1.69 and 1 at 1.72 Å) [AsO₄ tetrahedron, angles 103 to 116°]", "O1 and O4": "1 As at 1.69 to 1.72 Å and 2 Mn (1 at 1.94 to 2.00 and 1 at 2.23 to 2.46 Å)", "O2 and O3": "1 As at 1.68 Å and 1 Mn at 1.87 to 1.88 Å (As–O–Mn 127 to 133°)"}, "shortest_distances_of_other_pairs_Å": {"Mn–Mn": 3.36}, "lowest_mixture_of_other_formulas": [{"formula": "MnAs2O6", "space_group": "P-31m", "share_of_atoms": 0.75, "formation_energy_eV_per_atom": -1.639, "structure_is_from": "the Materials Project"}, {"formula": "MnO2", "space_group": "P4_2/mnm", "share_of_atoms": 0.25, "formation_energy_eV_per_atom": -1.836, "structure_is_from": "the Materials Project"}], "energy_above_that_mixture_meV_per_atom": -3}, "measured": ["Measured at 293 K: a = 4.791 Å, b = 8.930 Å, c = 7.960 Å and β = 123.10° (Aranda et al., Inorganic Chemistry, 1993; COD 4344916). The relaxed volume is 1.3% larger. In the measured cell, the relaxed fractional coordinates put every atom within 0.08 Å of its measured place.", "Measured: volume 11.89 Å³/atom (293 K, diffraction)."], "notes_on_the_results": {"notes": ["Through its 6 O, each Mn shares edges with 2 Mn, and corners with 6 As. Through its 4 O, As shares corners with 6 Mn.", "Another structure of this formula, one from the Materials Project in space group Pnma, lies 36 meV per atom above the crystal.", "The relaxed crystal is itself among the listed phases, one from the Materials Project, and the Materials Project or the COD lists a sample in its space group.", "Occupations of the d shells' natural orbitals, out of 1 for each spin, with U = 1.7 eV on Mn: Mn1, majority 1.00, 0.99 × 2, 0.98, 0.45 and minority 0.25, 0.10, 0.09, 0.07, 0.04; Mn2, majority 1.00, 0.99 × 2, 0.98, 0.44 and minority 0.24, 0.13, 0.09, 0.06, 0.04.", "The electrons with a U may settle in several states, and this is the lowest that a search found in this cell.", "The band gap is indirect, from the zone-boundary point k = (0.5, 0, 0) to Γ. Both edges of the gap belong to the majority spin. The least direct gap within one spin lies at Γ. Here k is in the reciprocal axes of the conventional cell."]}, "run_times": {"relaxation_and_ground_state": ["The learned potential PET-OMat, first guess at the structure, which DFT may not use (24 atoms): 8 s on 4 vCPUs (Intel Xeon).", "r²SCAN+U single point, 7 runs (24 atoms, spin-polarised): from 12 s (24 k-points, light settings) to 24 s (32 k-points, light settings) on 4 vCPUs, summing to 2.5 min.", "r²SCAN+U single point, 22 runs (spin-polarised): from 6 s (24 atoms, 36 k-points, light settings) to 75 s (48 atoms, 80 k-points) on 16 vCPUs, summing to 7.0 min.", "r²SCAN+U single point (24 atoms, 160 k-points, spin-polarised): 4 s on one H100 GPU.", "r²SCAN+U search for the lowest filling of the orbitals, 2 runs (24 atoms, 12 k-points, spin-polarised, light settings): 13 to 35 s each on 4 vCPUs.", "r²SCAN+U relaxation (24 atoms, 36 k-points, spin-polarised, 8 steps): 2.9 min on 4 vCPUs (AMD EPYC 7R43).", "r²SCAN+U single point with band energies (24 atoms, 160 k-points, bands at 84 k-points, spin-polarised): 34 s on 16 vCPUs (Intel Xeon).", "r²SCAN+U single point with band energies (24 atoms, 160 k-points, bands at 22 k-points, spin-polarised): 54 s on 4 vCPUs (AMD EPYC 9R45).", "Together these used 2.5 vCPU-hours and 4 s of an H100."]}}